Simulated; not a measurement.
{"formula": "Sc5AgAu4", "space_group": "P4/mmm", "property": "Mössbauer parameters", "of": {"nucleus": "197Au"}, "method": {"name": "r²SCAN", "program": "dft", "known_error": "Those of linear gold(I) were 11 to 38% too small, and those of square-planar gold(III) up to 1.9 mm/s off, most of all where the measured one is near zero."}, "notes": ["Spin–orbit coupling is left out, which can move the gradients at and beside Au. In our tests it moved some heavy elements' by next to nothing, and Bi's in Bi₂Se₃ by over half.", "The line was fitted to shifts from −1.47 to +2.45 mm/s, so one outside that range may be further off."], "values": {"sites": {"Au1": {"isomer_shift_mm_per_s": null, "quadrupole_splitting_mm_per_s": 0.0, "Vzz_1e21_V_per_m2": 0.007, "asymmetry": 0, "Vzz_axis": "along c"}, "Au2": {"isomer_shift_mm_per_s": null, "quadrupole_splitting_mm_per_s": -0.34, "Vzz_1e21_V_per_m2": -3.23, "asymmetry": 0, "Vzz_axis": "along c"}}}, "structure": {"cell": {"a": 3.391, "c": 16.943}, "sites": [["Sc", "1a", 0, 0, 0], ["Sc", "2g", 0, 0, 0.199], ["Sc", "2g", 0, 0, 0.3973], ["Ag", "1d", 0.5, 0.5, 0.5], ["Au", "2h", 0.5, 0.5, 0.1005], ["Au", "2h", 0.5, 0.5, 0.3]], "relaxed_in": "r²SCAN", "starting_structure": "a calculated one from the Alexandria database"}, "ground_state": {"method": "r²SCAN", "program": "dft", "energy_above_hull_meV_per_atom": 11, "magnetic_order": "none"}, "notes_on_the_results": {"notes": ["The parameters are for atoms at rest. Velocities are for the γ ray of 77.3 keV. The splitting has the sign of eQVzz, for the ground level's tabulated quadrupole moment Q of +547 mb (Stone, IAEA, INDC(NDS)-0833, 2021). A site's number counts its element's sites in the structure's order.", "At Au1 the isomer shift comes out as +5.71 mm/s.", "At Au2 the isomer shift comes out as +5.80 mm/s.", "By Löwdin's projections in the DFT code, Au1's d orbitals hold 9.60 electrons, and dxy + dx²−y² − (dxz + dyz)/2 − dz² is 0.00, with z along the axis of Vzz; Au2's d orbitals hold 9.60 electrons, and dxy + dx²−y² − (dxz + dyz)/2 − dz² is 0.00, with z along the axis of Vzz. These counts move charge from anions to cations, so they compare only between sites with like neighbours, and to about 0.03 electron. A positive imbalance makes Vzz more positive, but uneven p orbitals, which aren't counted, often outweigh it.", "The isomer shift is against a source in Pt, from the density at the nucleus by a straight line that is fitted to the measured shifts of 12 sites. It misses those by nearly a fifth of their range, so the shift isn't given as a value."]}, "run_times": {"this_property": ["r²SCAN single point with electric field gradients (10 atoms, 2,028 k-points): 90 s on 4 vCPUs (Intel Xeon).", "r²SCAN single point with electric field gradients on a coarser k-mesh as a check (10 atoms, 1,014 k-points): 45 s on 4 vCPUs (Intel Xeon).", "r²SCAN single point (10 atoms, 484 k-points): 27 s on 4 vCPUs (AMD EPYC).", "Together these used 11 vCPU-minutes."]}}